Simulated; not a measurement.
{"step": "Rh(C2H4)2(Cp)* → Rh(C2H4)2* + (Cp)*", "covered_by": "(Cp)*, 2 in the cell, or 1.3 a nm²", "abbreviations": {"Cp": "cyclopentadienyl, C5H5"}, "face": "Rh(111)", "about": "Part of a network of reactions for the thermal atomic layer deposition of Rh on itself. The slab was cut from the crystal at rev-vdW-DF2's lattice (a = 3.811 Å), and is 6.6 Å thick, with its lowest 50% of atoms held. In rev-vdW-DF2's tests of this slab with Cl, CO and an adatom, a finer k-mesh than the energies' moved an energy of adsorption by up to 0.01 eV (0.6%), a wider cell (where the site was the same) by 0.04 eV (2.1%), and more held layers by 0.06 eV (3.0%), where the percentages are of those energies' mean size. The clean slab has no moment in rev-vdW-DF2, but r²SCAN+rVV10 has a magnetic state that is 3 meV an atom lower, which isn't used.", "method": "Plane-wave PAW DFT in our DFT code. rev-vdW-DF2 made the structures and vibrations, from starts that learned potentials proposed, and r²SCAN+rVV10, optB88-vdW and RPBE are single points on those structures. optB88-vdW is close kin to rev-vdW-DF2, so their agreement shows little. RPBE has no dispersion, so it binds large fragments too weakly, to the slab and to each other. A star marks what is adsorbed. Energies are electronic, with no zero-point energy unless they say so. PET-MAD ran with D3 dispersion. The slab is Rh100, with its lowest 50 atoms held, in a cell of 1.57 nm² by 27.5 Å, with a dipole correction. Its k-mesh is 2×2 shifted for structures and 3×3 for energies, which are extrapolated from a Gaussian smearing of 0.2 eV. Each energy had a search for lower electronic states. rev-vdW-DF2's also tested for a magnet, and the other methods have spin only where it found one. In a bond or a structure the slab's atoms are marked (s) and the layer's (l), and z is from the slab's highest atom under the layer alone. Atoms count as bonded within 1.22 times the sum of their covalent radii plus 0.1 Å, and hollows of different stacking aren't told apart. Wavenumbers are with the slab held still, so by the reduced mass the stretch of a bond to one of its atoms is too low, by up to about half where that atom is much the lighter. The layer is held still too, so the stretch of a heavy atom's bond to one of its light atoms can be several times too low. The layer's copies are spectators, and whatever the equation names is added to them. Every structure has that same count, which stay whole on the slab but are arranged anew, and its energy is taken against the layer alone, as its own search arranged it, which needn't be the lowest way. What is added can squeeze the spectators into the rest of a small cell, which can cost more than on a wide face at this coverage. Only a metal atom that is added, bare or in a complex, may bond to spectators, and not if one of its ligands is their like. Any other bond to one counts as another species, and so as another step. Whether such a layer would form, or last at a process's temperature, isn't tested here. Each reactant and product is at its lowest found, in a cell of its own with the whole layer. But Rh(C2H4)2(Cp)* was sought by landing the free molecule, so a lower form may lie behind a barrier. A path may pass through such a form, and the values still count from the given one.", "the_layer_alone_in_rev-vdW-DF2": {"copies_by_their_bonds": {"C to 1 Rh (×5)": 2}}, "search": "The learned potential PET-MAD began 32 scans, tried tops in 96 further arrangements of the spectators, and refined the lowest. DFT tried 3 of its lowest paths, and a lower one may exist. Moves between sites, of the spectators too, are taken to be faster than the step.", "known_errors": ["Against 15 barriers of small molecules on Ru, Rh, Ir and NiAl, derived from measurements (three are those of functionals that match molecular beams, one of them RPBE), the mean absolute error was 0.41 eV (46% of the mean size) in rev-vdW-DF2, 0.50 (55%) in r²SCAN+rVV10, 0.35 (39%) in optB88-vdW and 0.16 (18%) in RPBE. On average rev-vdW-DF2 put the 7 from the gas 0.56 eV (77%) too low, the 5 splittings on the surface 0.29 eV (31%) too low and the 3 recombinations 0.28 eV (22%) too high. In rev-vdW-DF2, 29 differences between them of over 0.2 eV (0.87 on average) were 58% off, and 86% had the right sign. So rev-vdW-DF2 missed our pass mark (0.2 eV and 25%, with differences under 50% off and 85% right in sign). RPBE met it. Trends between faces are barely tested. No measured case had a halogen, a precursor or a large ligand, or was on Mo or a silicide.", "In all 26 whole reactions that were checked against tabulated enthalpies (of metal halides, carbonyls and RuO₄), all four methods put the way from the gaseous precursor to the film too far uphill, by a mean 1.6 to 1.9 eV a molecule (47% to 57% of the mean size). Their spread doesn't show this error, and how it's shared among the steps is unknown.", "That check is of clean faces. Among spectators only two values were checked, water's binding among O on Ru and CO's barrier to burning among O on Rh (with 0.44 of a layer, against the measured 0.5), and the mean absolute error was 0.18 eV (20% of the mean size) in rev-vdW-DF2, 0.33 (37%) in r²SCAN+rVV10, 0.18 (21%) in optB88-vdW and 0.27 (30%) in RPBE. These are too few for a pass.", "A lower arrangement may exist. A fragment that is no step's reactant has seldom had such a start.", "Of 161 random states and tops on covered faces, a search twice as long from another seed found one lower by over 0.1 eV for 29 (18%), by 1.12 eV at most, and only a higher one for 25. It found one for 1 of the 2 that had none.", "In 14 random cases with no spin in the narrower cells, VASP's r²SCAN+rVV10 gave the saddles' heights over their two ends within 0.008 eV of this program's on average (1.0% of their mean size), and 0.04 eV at worst."], "outcome": "On the lowest proposed path DFT couldn't converge this step's saddle, so the barrier is only an estimate, which may be too high or too low. The top is no stationary point: DFT relaxed it with its reacting coordinates held where PET-MAD's path was highest, and with springs on any other bond within the adsorbate that was about to part. Its distances from the slab were held too, as a first relaxation slid away from that point or was otherwise unsound. ", "in_rev-vdW-DF2": {"apart": {"Rh(C2H4)2(Cp)*": "C to 1 Rh (×5)"}, "at_the_top": {"bonds_to_the_slab_Å": {"C14–Rh(s)": [2.17], "C16–Rh(s)": [2.22], "C18–Rh(s)": [2.26], "C20–Rh(s)": [2.27], "C22–Rh(s)": [2.13]}, "own_bonds_Å": {"Rh1–C2": 2.15, "Rh1–C5": 2.11, "C2–C5": 1.41, "Rh1–C8": 2.13, "Rh1–C11": 2.15, "C8–C11": 1.41, "C14–C16": 1.44, "Rh1–C18": 2.24, "C16–C18": 1.47, "Rh1–C20": 2.25, "C18–C20": 1.48, "C14–C22": 1.48, "C20–C22": 1.48}, "bader_charge_e": -0.15, "bader_charges_e": {"Rh1": 0.4, "C2": -0.1, "C5": -0.07, "C8": -0.07, "C11": -0.1, "C14": -0.08, "C16": -0.09, "C18": -0.2, "C20": -0.2, "C22": -0.07}, "work_function_eV": {"the_layer_alone": 4.38, "with_it": 4.0}, "wavenumbers_cm-1": "108i 21i 32 38 51 77 85 97 114 141 155 215 272 322 351 385 391 426 432 458 547 627 642 677 693 723 743 771 794 799 801 857 867 877 887 895 901 906 945 953 956 978 1023 1178 1182 1193 1201 1210 1229 1247 1300 1325 1414 1422 1486 1492 2989 2998 3005 3009 3010 3030 3031 3066 3071 3072 3089 3093 3095", "to_the_nearest_spectators_Å": ["H23–H(l) 2.14", "H19–H(l) 2.81"], "structure_Å": "Rh1 0.00 0.00 4.15; C2 -1.72 0.67 5.26; H3 -1.49 1.52 5.90; H4 -2.54 0.83 4.55; C5 -1.36 -0.64 5.63; H6 -1.90 -1.50 5.23; H7 -0.87 -0.82 6.60; C8 1.28 0.65 5.73; H9 1.74 1.59 5.41; H10 0.76 0.70 6.69; C11 1.76 -0.58 5.24; H12 1.59 -1.51 5.80; H13 2.60 -0.61 4.54; C14 -0.55 -2.21 1.99; H15 -0.75 -3.20 2.39; C16 -1.49 -1.12 2.05; H17 -2.51 -1.21 2.43; C18 -0.75 0.15 2.05; H19 -1.20 1.14 2.18; C20 0.69 -0.18 2.02; H21 1.52 0.53 2.16; C22 0.83 -1.66 1.94; H23 1.62 -2.16 2.49; Rh(s) -1.35 -1.96 -0.01; Rh(s) 0.01 0.42 -0.06; Rh(s) 1.36 -1.94 -0.10; H(l) 3.76 -2.14 2.52; H(l) -1.88 3.86 2.38"}}, "notes": ["The clean face's top is no saddle.", "In RPBE the reactant lies above the free molecule at this structure, so barriers and rates from that state mean little there."], "doubts": ["The barrier to getting through the layer from the gas has no estimate here, and may be what limits this step."], "run_times": ["a search for a fragment's layers with the learned potential PET-MAD (160 atoms): 1,438 s on 16 vCPUs (AMD EPYC).", "anneals by molecular dynamics, and relaxations with a learned potential, and not DFT (120 atoms): 133 s on one shared H100.", "relaxations with a learned potential, and not DFT (120 atoms): 1 s on one shared H100.", "rev-vdW-DF2 relaxation of a slab in our DFT code, 4 runs (120 atoms): 124 to 197 s each on 16 vCPUs (AMD EPYC).", "rev-vdW-DF2 single point on a slab in our DFT code, with a search for lower electronic states, 4 runs (120 to 143 atoms): 122 to 3,857 s each on 16 vCPUs (AMD EPYC, Intel Xeon).", "a search for a fragment's poses with the learned potential PET-MAD (123 atoms): 1,338 s on 16 vCPUs (AMD EPYC).", "a search for a step's saddles with the learned potential PET-MAD, 2 runs (123 to 143 atoms): 3,791 to 5,410 s each on 16 vCPUs (AMD EPYC).", "a search for a fragment's poses among spectators with the learned potential PET-MAD (143 atoms): 449 s on 16 vCPUs (AMD EPYC).", "rev-vdW-DF2 search for a saddle and its ends in our DFT code, with the learned potential PET-MAD choosing the steps, 2 runs (143 atoms): 8,643 to 17,721 s each on 16 vCPUs (AMD EPYC).", "r²SCAN+rVV10 single point on a slab in our DFT code, with a search for lower electronic states, 2 runs (120 to 143 atoms): 479 to 1,530 s each on 16 vCPUs (AMD EPYC, Intel Xeon).", "optB88-vdW single point on a slab in our DFT code, with a search for lower electronic states, 2 runs (120 to 143 atoms): 219 to 272 s each on 16 vCPUs (Intel Xeon).", "RPBE single point on a slab in our DFT code, with a search for lower electronic states, 2 runs (120 to 143 atoms): 100 to 118 s each on 16 vCPUs (AMD EPYC).", "rev-vdW-DF2 relaxation of a held top in our DFT code, with the learned potential PET-MAD choosing the steps (143 atoms): 871 s on 16 vCPUs (Intel Xeon).", "rev-vdW-DF2 force constants of an adsorbate by finite differences in our DFT code, 4 runs (143 atoms): 1,822 to 7,233 s each on 16 vCPUs (AMD EPYC, Intel Xeon)."]}